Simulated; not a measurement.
{"property": "adsorption energy beyond DFT", "adsorbate": "H2S", "adsorbate_name": "hydrogen sulfide", "adsorbate_formula": "H2S", "surface": "bare Mo(110)", "series": ["Adsorption of the hydrides of Si, P, S and Cl on bare Mo(110), changing the element", "Adsorption of the hydrides of group 16 on bare Mo(110), changing the element", "Adsorption of H2S and the thiols, RSH, on bare Mo(110), changing the group R", "Adsorption of H2S on the close-packed faces of bare metals, changing the metal", "Adsorption of H2S on the metals, nitrides and oxides that meet in selective deposition, changing the surface"], "definition": "The energy of the slab with one adsorbate, less those of the relaxed clean slab and the free adsorbate, so that a negative one means binding. It has no zero-point, thermal or spin–orbit term.", "slab": "The slab was cut from the bulk crystal, with 4 atomic layers. The lowest 2 are held at the bulk's places. Its cell has 64 Mo, and one adsorbate on one side, which is 0.89 per nm².", "structures": "A value beyond DFT is from single points on r²SCAN+rVV10's lattice and structures, and not at its own minimum. The structure with the adsorbate is the lowest found in which it stays whole, from poses that learned potentials proposed. Its S is bonded to 2 Mo of the surface.", "methods": {"RPA": "Exact exchange and the RPA's correlation on PBEsol's orbitals, with PAW, cutoffs of 570 eV for the orbitals and 200 eV for the response, and the DFT code's own corrections for that cutoff and for the mesh. It takes the whole slab, without spin, in a cell 22 Å high, with a shifted 2×2 mesh, and the free adsorbate in a box. The slab has Fermi–Dirac smearing of 0.1 eV.", "the functionals": "Plane-wave PAW DFT, with a dipole correction and Gaussian smearing of 0.2 eV, extrapolated to none. r²SCAN+rVV10 relaxed the slabs at a cutoff of 570 eV with a Γ-centred 3×3 mesh. rev-vdW-DF2, vdW-DF2 and RPBE each relaxed the lowest structure and its references again, with no search of its own (so a looser form may be lower in it) and with the slab scaled to its own lattice, at 510 eV (570 for vdW-DF2). The free adsorbate is in a box, at Γ with 0.01 eV of smearing. The DFT code's cutoffs are the middle of a smooth edge, and its single points have its search for lower electronic states. The slab's runs have no spin."}, "known_errors": {"beyond DFT": "This sort of face and adsorbate is unchecked against measurements. Against 16 measured energies of NH₃ and small organic molecules on Cu, Ag, Au and Pt, RPA erred by 0.12 eV (18%) on average, and missed our marks for changes between like cases; r²SCAN+rVV10 erred by 0.22 eV (31%) in the same cases. In tests of convergence alone, a finer mesh or a higher response cutoff moved the RPA by 0.01 eV (1%) on average.", "the functionals": "Against 16 measured energies of NH₃ and small organic molecules on Cu, Ag, Au and Pt, r²SCAN+rVV10 failed our check. It missed them by 0.22 eV on average (31% of their mean), always binding too strongly, and changes between like cases by 0.22 eV (42%). The other methods' errors in the energies were 11% in rev-vdW-DF2, 34% in vdW-DF2 and 55% in RPBE (4 cases). Against the RPA on its own structures, on Cu, Ru, Mo and TiN, r²SCAN+rVV10 bound molecules more strongly by 0.42 eV on average (44%, in 38 cases), and atoms and radicals by 0.45 eV (12%, in 17). rev-vdW-DF2 did so by 21% and 13%. In 70 random cases, two searches that were at least as thorough as this one differed by over 0.05 eV in five (by up to 1.2 eV, or about 50%), and in a sixth only one of them found a minimum with the molecule whole. So a lower structure is missed in a few per cent or more. In 25 cases, 1.3 to 2 times the area moved the energy by 0.02 eV on average (1%), and 0.19 at most. On ten metallic faces two more held layers moved CO's and O's energies by 0.06 eV on average (2%), and by 0.13 at most."}, "notes": ["In r²SCAN+rVV10 the search also met a lower product of a reaction, so the whole adsorbate is at best metastable."], "adsorption_energy_eV": {"RPA": -1.0, "r²SCAN+rVV10": -1.35, "rev-vdW-DF2": -1.22, "vdW-DF2": -0.63, "RPBE": -0.64}, "agreement": "All the methods agree on the sign.", "structure": {"about": "In Å, from the slab's nearest atom, with z along the outward normal.", "cell_ang": [[10.891, 0.0, 0.0], [-3.63, 10.268, 0.0], [0.0, 0.0, 24.0]], "adsorbate": ["S -1.40 0.04 2.00", "H -1.38 -0.96 2.94", "H -1.43 1.03 2.93"], "nearest_atoms_of_the_slab": ["Mo 0.00 0.00 0.00", "Mo -2.81 0.07 0.00", "Mo -0.95 2.63 -0.10", "Mo -1.86 -2.56 -0.10", "Mo 0.88 -2.55 -0.07", "Mo -3.68 2.63 -0.06", "Mo -1.85 1.31 -2.19", "Mo -0.96 -1.24 -2.19", "Mo 2.68 0.04 -0.06", "Mo -5.49 0.04 -0.06"]}, "run_times": ["the RPA on PBEsol's orbitals, in the DFT code, 3 runs (3 to 67 atoms): 19 to 175 s each on one H200."]}